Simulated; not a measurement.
{"material": "amorphous Ho₂Ti₂O₇ on 4H-SiC", "family": "amorphous insulators on GaN and silicon carbide", "design": {"channel": "4H-SiC", "host": "Ti", "guest": "Ho", "share": 0.5, "nitrogen": 0}, "what": "one periodic stack of amorphous Ho₂Ti₂O₇ and 4H-SiC(0001), with two interfaces", "formula": "Ho18Ti18C120H24O75Si120", "method": "Quenched from the melt with the learned potential PET-MAD, and partly relaxed in r²SCAN (our DFT code) with the channel's inner planes held. The barriers use this stack's line-up, HSE06 edges for the channel, and dielectric-dependent PBE0 edges for the vibrating glass. The channel is two mirrored halves, whose backs are capped with hydrogen and face each other across a gap.", "check_against_measurements": {"summary": "Barriers for holes were compared with 18 photoemission values from three groups, mostly of simple oxides on GaN. A change of insulator within one group's values was 0.63 eV off, against 1.03 eV for predicting no change, but among the metal oxides alone it was hardly better than predicting no change. Barriers for electrons failed the same check (1.6 eV off, no better than no change), and oxynitrides, the interface's own dipole and the other properties are unchecked.", "properties": {"barrier for holes": {"bar": "missed, with an error in a change of 0.63 eV, where 0.5 was allowed and predicting no change gives 1.03", "least_change_taken_as_resolved": "0.65 eV"}}, "failed": {"barrier for electrons": "an error in a change of 1.63 eV, against a bar of 0.50 and 1.60 for predicting no change"}}, "known_limit": "Against 12 measured cases on GaN and SiC, ten of this method's conduction edges were within about 0.8 eV, as often high as low. MgO's was about 3 eV too low, and that of an oxide of Al and Ti 1.5 eV too high. So a change in the barrier for electrons between insulators was no better than predicting none. Where our DFT code holds a lanthanide's 4f shell in the core, it uses pslibrary's PAW files with an added f projector. That projector was set by agreement with VASP, so a repeat in VASP isn't wholly independent.", "caveats": ["The learned potential treated Ho as Y. DFT has Ho with its 4f shell in the core, so the edges leave out any 4f levels.", "By our own rule, a cell is partly crystallised if its cations' strongest Bragg peak is over half a perfect crystal's. Glassy ones have 0.15 to 0.4 of it, and some lie between.", "The hybrid's gaps of these glasses can miss those of real films by about 2 eV either way. Silica's is 9.9 eV against a measured 8.9 (Afanas'ev and Stesmans, 2000), and MgO's barriers on GaN are 2.3 eV for holes and 0.1 for electrons, against a measured 1.2 and 2.8 (Supardan and colleagues, 2019)."], "quench_ps": 13.8, "partly_crystallised": false, "strongest_bragg_peak_of_the_cations": 0.257, "barriers_ev": {"electrons": 0.083, "holes": 1.986}, "r2scan_gap_at_one_k_point_ev": 1.838, "largest_force_left_ev_angstrom": 0.085, "structure_from_learned_potential": {"lattice_angstrom": [[9.228, 5.328, 0.0], [-9.228, 5.328, 0.0], [0.0, 0.0, 44.436]], "sites_fractional": [["Si", 0.9991, 0.5046, 0.6173], ["Si", 0.1694, 0.835, 0.6148], ["Si", 0.9995, 0.9984, 0.6157], ["Si", 0.1649, 0.3286, 0.6168], ["Si", 0.3295, 0.6626, 0.6182], ["Si", 0.3326, 0.1658, 0.6152], ["Si", 0.5009, 0.4977, 0.6168], ["Si", 0.6649, 0.828, 0.6181], ["Si", 0.4986, 0.9981, 0.6163], ["Si", 0.6625, 0.3295, 0.617], ["Si", 0.8316, 0.6646, 0.6165], ["Si", 0.8316, 0.1677, 0.6171], ["C", 0.1667, 0.6666, 0.6022], ["C", 0.3351, 0.0012, 0.6015], ["C", 0.1659, 0.1649, 0.6016], ["C", 0.3325, 0.4971, 0.6036], ["C", 0.4989, 0.8305, 0.6036], ["C", 0.4989, 0.3321, 0.602], ["C", 0.6657, 0.665, 0.6025], ["C", 0.8306, 0.9984, 0.6037], ["C", 0.6651, 0.1649, 0.6025], ["C", 0.8297, 0.4972, 0.6029], ["C", 0.999, 0.8311, 0.6022], ["C", 0.9999, 0.3348, 0.6035], ["Si", 0.1668, 0.6664, 0.5601], ["Si", 0.3339, 0.0003, 0.5595], ["Si", 0.1666, 0.1666, 0.5596], ["Si", 0.3331, 0.4995, 0.5606], ["Si", 0.4998, 0.8327, 0.5607], ["Si", 0.5, 0.3334, 0.5598], ["Si", 0.6663, 0.6665, 0.5601], ["Si", 0.8323, 0.9996, 0.5606], ["Si", 0.6664, 0.1665, 0.5601], ["Si", 0.8325, 0.4993, 0.5603], ["Si", 0.9996, 0.8327, 0.5599], ["Si", 0.0, 0.3338, 0.5605], ["C", 0.1667, 0.5, 0.546], ["C", 0.3333, 0.8333, 0.546], ["C", 0.1667, 1.0, 0.546], ["C", 0.3333, 0.3333, 0.546], ["C", 0.5, 0.6667, 0.546], ["C", 0.5, 0.1667, 0.546], ["C", 0.6667, 0.5, 0.546], ["C", 0.8333, 0.8333, 0.546], ["C", 0.6667, 1.0, 0.546], ["C", 0.8333, 0.3333, 0.546], ["C", 0.0, 0.6667, 0.546], ["C", 0.0, 0.1667, 0.546], ["Si", 0.1667, 0.5, 0.5034], ["Si", 0.3333, 0.8333, 0.5034], ["Si", 0.1667, 1.0, 0.5034], ["Si", 0.3333, 0.3333, 0.5034], ["Si", 0.5, 0.6667, 0.5034], ["Si", 0.5, 0.1667, 0.5034], ["Si", 0.6667, 0.5, 0.5034], ["Si", 0.8333, 0.8333, 0.5034], ["Si", 0.6667, 1.0, 0.5034], ["Si", 0.8333, 0.3333, 0.5034], ["Si", 0.0, 0.6667, 0.5034], ["Si", 0.0, 0.1667, 0.5034], ["C", 0.1667, 0.6667, 0.4892], ["C", 0.3333, 0.0, 0.4892], ["C", 0.1667, 0.1667, 0.4892], ["C", 0.3333, 0.5, 0.4892], ["C", 0.5, 0.8333, 0.4892], ["C", 0.5, 0.3333, 0.4892], ["C", 0.6667, 0.6667, 0.4892], ["C", 0.8333, 0.0, 0.4892], ["C", 0.6667, 0.1667, 0.4892], ["C", 0.8333, 0.5, 0.4892], ["C", 0.0, 0.8333, 0.4892], ["C", 0.0, 0.3333, 0.4892], ["Si", 0.1667, 0.6667, 0.4467], ["Si", 0.3333, 0.0, 0.4467], ["Si", 0.1667, 0.1667, 0.4467], ["Si", 0.3333, 0.5, 0.4467], ["Si", 0.5, 0.8333, 0.4467], ["Si", 0.5, 0.3333, 0.4467], ["Si", 0.6667, 0.6667, 0.4467], ["Si", 0.8333, 0.0, 0.4467], ["Si", 0.6667, 0.1667, 0.4467], ["Si", 0.8333, 0.5, 0.4467], ["Si", 0.0, 0.8333, 0.4467], ["Si", 0.0, 0.3333, 0.4467], ["C", 1.0, 0.5, 0.4327], ["C", 0.1667, 0.8333, 0.4327], ["C", 0.0, 0.0, 0.4327], ["C", 0.1667, 0.3333, 0.4327], ["C", 0.3333, 0.6667, 0.4327], ["C", 0.3333, 0.1667, 0.4327], ["C", 0.5, 0.5, 0.4327], ["C", 0.6667, 0.8333, 0.4327], ["C", 0.5, 1.0, 0.4327], ["C", 0.6667, 0.3333, 0.4327], ["C", 0.8333, 0.6667, 0.4327], ["C", 0.8333, 0.1667, 0.4327], ["Si", 1.0, 0.5, 0.3901], ["Si", 0.1667, 0.8333, 0.3901], ["Si", 0.0, 0.0, 0.3901], ["Si", 0.1667, 0.3333, 0.3901], ["Si", 0.3333, 0.6667, 0.3901], ["Si", 0.3333, 0.1667, 0.3901], ["Si", 0.5, 0.5, 0.3901], ["Si", 0.6667, 0.8333, 0.3901], ["Si", 0.5, 1.0, 0.3901], ["Si", 0.6667, 0.3333, 0.3901], ["Si", 0.8333, 0.6667, 0.3901], ["Si", 0.8333, 0.1667, 0.3901], ["C", 0.1667, 0.6667, 0.3759], ["C", 0.3333, 0.0, 0.3759], ["C", 0.1667, 0.1667, 0.3759], ["C", 0.3333, 0.5, 0.3759], ["C", 0.5, 0.8333, 0.3759], ["C", 0.5, 0.3333, 0.3759], ["C", 0.6667, 0.6667, 0.3759], ["C", 0.8333, 0.0, 0.3759], ["C", 0.6667, 0.1667, 0.3759], ["C", 0.8333, 0.5, 0.3759], ["C", 0.0, 0.8333, 0.3759], ["C", 0.0, 0.3333, 0.3759], ["H", 0.1667, 0.6667, 0.3518], ["H", 0.3333, 0.0, 0.3518], ["H", 0.1667, 0.1667, 0.3518], ["H", 0.3333, 0.5, 0.3518], ["H", 0.5, 0.8333, 0.3518], ["H", 0.5, 0.3333, 0.3518], ["H", 0.6667, 0.6667, 0.3518], ["H", 0.8333, 0.0, 0.3518], ["H", 0.6667, 0.1667, 0.3518], ["H", 0.8333, 0.5, 0.3518], ["H", 0.0, 0.8333, 0.3518], ["H", 0.0, 0.3333, 0.3518], ["Si", 0.9978, 0.5057, 0.0002], ["Si", 0.1618, 0.8328, 0.0022], ["Si", 0.0038, 0.0033, 0.9995], ["Si", 0.1643, 0.3403, 0.0005], ["Si", 0.3307, 0.6751, 0.9987], ["Si", 0.3334, 0.1768, 0.0001], ["Si", 0.5005, 0.5076, 0.9991], ["Si", 0.6672, 0.8432, 0.9978], ["Si", 0.4964, 0.0101, 0.9989], ["Si", 0.666, 0.3381, 0.9988], ["Si", 0.8314, 0.6741, 0.9993], ["Si", 0.8363, 0.173, 0.9982], ["C", 0.1651, 0.6685, 0.015], ["C", 0.3291, 0.0064, 0.0138], ["C", 0.1663, 0.1734, 0.0138], ["C", 0.3328, 0.5068, 0.013], ["C", 0.4991, 0.8408, 0.0127], ["C", 0.4998, 0.3398, 0.0137], ["C", 0.6641, 0.674, 0.013], ["C", 0.836, 0.0056, 0.0127], ["C", 0.6683, 0.1714, 0.0129], ["C", 0.832, 0.5056, 0.0138], ["C", 0.9982, 0.8372, 0.0149], ["C", 0.9987, 0.3388, 0.0138], ["Si", 0.1664, 0.6665, 0.057], ["Si", 0.3329, 0.0015, 0.0566], ["Si", 0.1666, 0.1677, 0.0567], ["Si", 0.3336, 0.5015, 0.0562], ["Si", 0.5001, 0.8346, 0.0558], ["Si", 0.5001, 0.3345, 0.0564], ["Si", 0.666, 0.668, 0.0561], ["Si", 0.8335, 0.0007, 0.0559], ["Si", 0.6674, 0.1673, 0.0559], ["Si", 0.8331, 0.501, 0.0563], ["Si", 0.9992, 0.8338, 0.0569], ["Si", 0.9994, 0.334, 0.0566], ["C", 0.1667, 0.5, 0.0707], ["C", 0.3333, 0.8333, 0.0707], ["C", 0.1667, 1.0, 0.0707], ["C", 0.3333, 0.3333, 0.0707], ["C", 0.5, 0.6667, 0.0707], ["C", 0.5, 0.1667, 0.0707], ["C", 0.6667, 0.5, 0.0707], ["C", 0.8333, 0.8333, 0.0707], ["C", 0.6667, 1.0, 0.0707], ["C", 0.8333, 0.3333, 0.0707], ["C", 0.0, 0.6667, 0.0707], ["C", 0.0, 0.1667, 0.0707], ["Si", 0.1667, 0.5, 0.1133], ["Si", 0.3333, 0.8333, 0.1133], ["Si", 0.1667, 1.0, 0.1133], ["Si", 0.3333, 0.3333, 0.1133], ["Si", 0.5, 0.6667, 0.1133], ["Si", 0.5, 0.1667, 0.1133], ["Si", 0.6667, 0.5, 0.1133], ["Si", 0.8333, 0.8333, 0.1133], ["Si", 0.6667, 1.0, 0.1133], ["Si", 0.8333, 0.3333, 0.1133], ["Si", 0.0, 0.6667, 0.1133], ["Si", 0.0, 0.1667, 0.1133], ["C", 0.1667, 0.6667, 0.1275], ["C", 0.3333, 0.0, 0.1275], ["C", 0.1667, 0.1667, 0.1275], ["C", 0.3333, 0.5, 0.1275], ["C", 0.5, 0.8333, 0.1275], ["C", 0.5, 0.3333, 0.1275], ["C", 0.6667, 0.6667, 0.1275], ["C", 0.8333, 0.0, 0.1275], ["C", 0.6667, 0.1667, 0.1275], ["C", 0.8333, 0.5, 0.1275], ["C", 0.0, 0.8333, 0.1275], ["C", 0.0, 0.3333, 0.1275], ["Si", 0.1667, 0.6667, 0.17], ["Si", 0.3333, 0.0, 0.17], ["Si", 0.1667, 0.1667, 0.17], ["Si", 0.3333, 0.5, 0.17], ["Si", 0.5, 0.8333, 0.17], ["Si", 0.5, 0.3333, 0.17], ["Si", 0.6667, 0.6667, 0.17], ["Si", 0.8333, 0.0, 0.17], ["Si", 0.6667, 0.1667, 0.17], ["Si", 0.8333, 0.5, 0.17], ["Si", 0.0, 0.8333, 0.17], ["Si", 0.0, 0.3333, 0.17], ["C", 1.0, 0.5, 0.184], ["C", 0.1667, 0.8333, 0.184], ["C", 0.0, 0.0, 0.184], ["C", 0.1667, 0.3333, 0.184], ["C", 0.3333, 0.6667, 0.184], ["C", 0.3333, 0.1667, 0.184], ["C", 0.5, 0.5, 0.184], ["C", 0.6667, 0.8333, 0.184], ["C", 0.5, 1.0, 0.184], ["C", 0.6667, 0.3333, 0.184], ["C", 0.8333, 0.6667, 0.184], ["C", 0.8333, 0.1667, 0.184], ["Si", 1.0, 0.5, 0.2267], ["Si", 0.1667, 0.8333, 0.2267], ["Si", 0.0, 0.0, 0.2267], ["Si", 0.1667, 0.3333, 0.2267], ["Si", 0.3333, 0.6667, 0.2267], ["Si", 0.3333, 0.1667, 0.2267], ["Si", 0.5, 0.5, 0.2267], ["Si", 0.6667, 0.8333, 0.2267], ["Si", 0.5, 1.0, 0.2267], ["Si", 0.6667, 0.3333, 0.2267], ["Si", 0.8333, 0.6667, 0.2267], ["Si", 0.8333, 0.1667, 0.2267], ["C", 0.1667, 0.6667, 0.2408], ["C", 0.3333, 0.0, 0.2408], ["C", 0.1667, 0.1667, 0.2408], ["C", 0.3333, 0.5, 0.2408], ["C", 0.5, 0.8333, 0.2408], ["C", 0.5, 0.3333, 0.2408], ["C", 0.6667, 0.6667, 0.2408], ["C", 0.8333, 0.0, 0.2408], ["C", 0.6667, 0.1667, 0.2408], ["C", 0.8333, 0.5, 0.2408], ["C", 0.0, 0.8333, 0.2408], ["C", 0.0, 0.3333, 0.2408], ["H", 0.1667, 0.6667, 0.2649], ["H", 0.3333, 0.0, 0.2649], ["H", 0.1667, 0.1667, 0.2649], ["H", 0.3333, 0.5, 0.2649], ["H", 0.5, 0.8333, 0.2649], ["H", 0.5, 0.3333, 0.2649], ["H", 0.6667, 0.6667, 0.2649], ["H", 0.8333, 0.0, 0.2649], ["H", 0.6667, 0.1667, 0.2649], ["H", 0.8333, 0.5, 0.2649], ["H", 0.0, 0.8333, 0.2649], ["H", 0.0, 0.3333, 0.2649], ["O", 0.0691, 0.7472, 0.8477], ["Ti", 0.1879, 0.7124, 0.7452], ["O", 0.3797, 0.4285, 0.7633], ["O", 0.1226, 0.3885, 0.7329], ["Ti", 0.7301, 0.7895, 0.8031], ["O", 0.2969, 0.3456, 0.9035], ["O", 0.3259, 0.1944, 0.9613], ["O", 0.8554, 0.7754, 0.7073], ["O", 0.1687, 0.9912, 0.6973], ["O", 0.3709, 0.7963, 0.8536], ["O", 0.7852, 0.6908, 0.8331], ["Ti", 0.8246, 0.1091, 0.808], ["O", 0.6984, 0.1456, 0.829], ["O", 0.92, 0.1127, 0.8419], ["Ti", 0.6294, 0.5067, 0.853], ["Ti", 0.325, 0.3557, 0.943], ["O", 0.8323, 0.6679, 0.6533], ["O", 0.7728, 0.4625, 0.7672], ["O", 0.5172, 0.4905, 0.6537], ["Ho", 0.4829, 0.8016, 0.6872], ["O", 0.1544, 0.3076, 0.6538], ["O", 0.8262, 0.6819, 0.9634], ["O", 0.0977, 0.586, 0.7779], ["Ho", 0.1322, 0.1847, 0.8662], ["O", 0.0003, 0.6884, 0.9149], ["O", 0.3327, 0.1661, 0.6526], ["Ho", 0.0477, 0.3941, 0.6855], ["Ho", 0.5054, 0.0519, 0.7457], ["O", 0.6447, 0.8736, 0.8293], ["O", 0.5541, 0.6787, 0.7873], ["Ti", 0.6861, 0.1752, 0.6822], ["O", 0.817, 0.969, 0.7814], ["Ho", 0.9782, 0.9425, 0.7486], ["Ti", 0.069, 0.4464, 0.8162], ["O", 0.0779, 0.5893, 0.7137], ["Ho", 0.7759, 0.5124, 0.9323], ["O", 0.854, 0.3697, 0.9116], ["O", 0.2579, 0.0616, 0.8459], ["O", 0.827, 0.3105, 0.7052], ["Ho", 0.8258, 0.2507, 0.8697], ["O", 0.3208, 0.6868, 0.9618], ["Ti", 0.389, 0.4458, 0.8079], ["O", 0.6604, 0.3412, 0.963], ["Ti", 0.2441, 0.0834, 0.8011], ["O", 0.8154, 0.733, 0.7723], ["O", 0.5019, 0.7322, 0.8963], ["Ti", 0.5012, 0.3429, 0.6816], ["O", 0.4941, 0.9984, 0.6537], ["O", 0.64, 0.4824, 0.7038], ["O", 0.6732, 0.8654, 0.9607], ["Ho", 0.3036, 0.5681, 0.8744], ["O", 0.9836, 0.2857, 0.7921], ["O", 0.825, 0.1808, 0.654], ["O", 0.9804, 0.2154, 0.905], ["Ti", 0.6329, 0.8774, 0.8727], ["Ho", 0.8708, 0.0044, 0.9297], ["Ho", 0.2027, 0.9873, 0.9345], ["O", 0.6428, 0.3483, 0.8533], ["O", 0.3164, 0.8605, 0.7047], ["Ho", 0.0183, 0.7254, 0.6866], ["O", 0.4795, 0.0206, 0.9629], ["O", 0.8633, 0.1858, 0.9608], ["O", 0.3258, 0.3023, 0.7018], ["Ti", 0.695, 0.6781, 0.6847], ["O", 0.0861, 0.3898, 0.8547], ["O", 0.5656, 0.4521, 0.8057], ["Ho", 0.4932, 0.8702, 0.9341], ["O", 0.912, 0.4637, 0.8228], ["Ti", 0.3276, 0.9986, 0.6801], ["O", 0.6602, 0.0311, 0.8953], ["Ho", 0.9057, 0.3712, 0.7525], ["O", 0.6307, 0.0211, 0.7061], ["O", 0.0903, 0.8047, 0.747], ["O", 0.0006, 0.5065, 0.9625], ["Ti", 0.1382, 0.1382, 0.6793], ["Ho", 0.6454, 0.2937, 0.804], ["O", 0.0023, 0.5244, 0.6536], ["O", 0.5669, 0.6803, 0.7105], ["O", 0.3253, 0.6558, 0.6544], ["Ho", 0.4244, 0.7818, 0.8049], ["O", 0.1853, 0.8512, 0.6514], ["Ho", 0.9679, 0.6854, 0.7993], ["O", 0.3874, 0.8156, 0.7565], ["O", 0.2838, 0.8431, 0.9137], ["O", 0.6422, 0.3113, 0.6539], ["O", 0.1513, 0.5232, 0.9143], ["O", 0.2798, 0.8858, 0.8072], ["Ti", 0.1469, 0.6779, 0.9338], ["O", 0.1784, 0.1423, 0.7607], ["O", 0.0611, 0.934, 0.7973], ["O", 0.7083, 0.1682, 0.7695], ["Ti", 0.2316, 0.3045, 0.7388], ["O", 0.7905, 0.878, 0.8866], ["O", 0.6583, 0.8062, 0.6553], ["Ti", 0.2562, 0.8827, 0.8468], ["O", 0.1499, 0.8142, 0.9656], ["O", 0.449, 0.4994, 0.8508], ["Ho", 0.6243, 0.545, 0.754], ["O", 0.2493, 0.2609, 0.8165], ["O", 0.0089, 0.0058, 0.6521], ["Ho", 0.9222, 0.7755, 0.8781], ["O", 0.4871, 0.4995, 0.9612], ["O", 0.4254, 0.145, 0.7814], ["O", 0.0712, 0.0004, 0.8991], ["O", 0.4935, 0.1668, 0.7], ["O", 0.1651, 0.3441, 0.9623], ["O", 0.2836, 0.5523, 0.8152], ["Ti", 0.9861, 0.3498, 0.9323], ["O", 0.0231, 0.0034, 0.9625], ["O", 0.7137, 0.5773, 0.8896], ["O", 0.0338, 0.1405, 0.7091]]}, "structure_after_r2scan": {"lattice_angstrom": [[9.228, 5.328, 0.0], [-9.228, 5.328, 0.0], [0.0, 0.0, 44.436]], "sites_fractional": [["Si", 0.9999, 0.5019, 0.6175], ["Si", 0.1701, 0.8321, 0.6152], ["Si", 0.0, 0.9956, 0.6163], ["Si", 0.1652, 0.3255, 0.6177], ["Si", 0.3303, 0.6599, 0.6185], ["Si", 0.3328, 0.1627, 0.6157], ["Si", 0.5016, 0.4952, 0.6173], ["Si", 0.6663, 0.8255, 0.6184], ["Si", 0.4997, 0.9954, 0.6166], ["Si", 0.6631, 0.3269, 0.6173], ["Si", 0.8327, 0.6621, 0.6167], ["Si", 0.8326, 0.1659, 0.6175], ["C", 0.1673, 0.6642, 0.6025], ["C", 0.3357, 0.9986, 0.6019], ["C", 0.1663, 0.1625, 0.6022], ["C", 0.3329, 0.4944, 0.6042], ["C", 0.4999, 0.8281, 0.604], ["C", 0.4992, 0.3295, 0.6025], ["C", 0.6665, 0.6625, 0.6029], ["C", 0.8317, 0.9968, 0.6042], ["C", 0.6659, 0.1629, 0.6029], ["C", 0.8305, 0.4948, 0.6032], ["C", 0.9999, 0.8292, 0.6026], ["C", 0.0008, 0.3327, 0.6039], ["Si", 0.1668, 0.666, 0.5602], ["Si", 0.334, 0.9999, 0.5597], ["Si", 0.1667, 0.1662, 0.5599], ["Si", 0.3332, 0.4989, 0.5608], ["Si", 0.5, 0.8322, 0.5608], ["Si", 0.4999, 0.3328, 0.56], ["Si", 0.6664, 0.6659, 0.5603], ["Si", 0.8325, 0.9993, 0.5607], ["Si", 0.6665, 0.1661, 0.5602], ["Si", 0.8326, 0.4988, 0.5604], ["Si", 0.9998, 0.8324, 0.56], ["Si", 0.0003, 0.3335, 0.5607], ["C", 0.1667, 0.5, 0.546], ["C", 0.3333, 0.8333, 0.546], ["C", 0.1667, 1.0, 0.546], ["C", 0.3333, 0.3333, 0.546], ["C", 0.5, 0.6667, 0.546], ["C", 0.5, 0.1667, 0.546], ["C", 0.6667, 0.5, 0.546], ["C", 0.8333, 0.8333, 0.546], ["C", 0.6667, 1.0, 0.546], ["C", 0.8333, 0.3333, 0.546], ["C", 0.0, 0.6667, 0.546], ["C", 0.0, 0.1667, 0.546], ["Si", 0.1667, 0.5, 0.5034], ["Si", 0.3333, 0.8333, 0.5034], ["Si", 0.1667, 1.0, 0.5034], ["Si", 0.3333, 0.3333, 0.5034], ["Si", 0.5, 0.6667, 0.5034], ["Si", 0.5, 0.1667, 0.5034], ["Si", 0.6667, 0.5, 0.5034], ["Si", 0.8333, 0.8333, 0.5034], ["Si", 0.6667, 1.0, 0.5034], ["Si", 0.8333, 0.3333, 0.5034], ["Si", 0.0, 0.6667, 0.5034], ["Si", 0.0, 0.1667, 0.5034], ["C", 0.1667, 0.6667, 0.4892], ["C", 0.3333, 0.0, 0.4892], ["C", 0.1667, 0.1667, 0.4892], ["C", 0.3333, 0.5, 0.4892], ["C", 0.5, 0.8333, 0.4892], ["C", 0.5, 0.3333, 0.4892], ["C", 0.6667, 0.6667, 0.4892], ["C", 0.8333, 0.0, 0.4892], ["C", 0.6667, 0.1667, 0.4892], ["C", 0.8333, 0.5, 0.4892], ["C", 0.0, 0.8333, 0.4892], ["C", 0.0, 0.3333, 0.4892], ["Si", 0.1667, 0.6667, 0.4467], ["Si", 0.3333, 0.0, 0.4467], ["Si", 0.1667, 0.1667, 0.4467], ["Si", 0.3333, 0.5, 0.4467], ["Si", 0.5, 0.8333, 0.4467], ["Si", 0.5, 0.3333, 0.4467], ["Si", 0.6667, 0.6667, 0.4467], ["Si", 0.8333, 0.0, 0.4467], ["Si", 0.6667, 0.1667, 0.4467], ["Si", 0.8333, 0.5, 0.4467], ["Si", 0.0, 0.8333, 0.4467], ["Si", 0.0, 0.3333, 0.4467], ["C", 1.0, 0.5, 0.4327], ["C", 0.1667, 0.8333, 0.4327], ["C", 0.0, 0.0, 0.4327], ["C", 0.1667, 0.3333, 0.4327], ["C", 0.3333, 0.6667, 0.4327], ["C", 0.3333, 0.1667, 0.4327], ["C", 0.5, 0.5, 0.4327], ["C", 0.6667, 0.8333, 0.4327], ["C", 0.5, 1.0, 0.4327], ["C", 0.6667, 0.3333, 0.4327], ["C", 0.8333, 0.6667, 0.4327], ["C", 0.8333, 0.1667, 0.4327], ["Si", 1.0, 0.5, 0.3901], ["Si", 0.1667, 0.8333, 0.3901], ["Si", 0.0, 0.0, 0.3901], ["Si", 0.1667, 0.3333, 0.3901], ["Si", 0.3333, 0.6667, 0.3901], ["Si", 0.3333, 0.1667, 0.3901], ["Si", 0.5, 0.5, 0.3901], ["Si", 0.6667, 0.8333, 0.3901], ["Si", 0.5, 1.0, 0.3901], ["Si", 0.6667, 0.3333, 0.3901], ["Si", 0.8333, 0.6667, 0.3901], ["Si", 0.8333, 0.1667, 0.3901], ["C", 0.1667, 0.6667, 0.3759], ["C", 0.3333, 0.0, 0.3759], ["C", 0.1667, 0.1667, 0.3759], ["C", 0.3333, 0.5, 0.3759], ["C", 0.5, 0.8333, 0.3759], ["C", 0.5, 0.3333, 0.3759], ["C", 0.6667, 0.6667, 0.3759], ["C", 0.8333, 0.0, 0.3759], ["C", 0.6667, 0.1667, 0.3759], ["C", 0.8333, 0.5, 0.3759], ["C", 0.0, 0.8333, 0.3759], ["C", 0.0, 0.3333, 0.3759], ["H", 0.1667, 0.6667, 0.3518], ["H", 0.3333, 0.0, 0.3518], ["H", 0.1667, 0.1667, 0.3518], ["H", 0.3333, 0.5, 0.3518], ["H", 0.5, 0.8333, 0.3518], ["H", 0.5, 0.3333, 0.3518], ["H", 0.6667, 0.6667, 0.3518], ["H", 0.8333, 0.0, 0.3518], ["H", 0.6667, 0.1667, 0.3518], ["H", 0.8333, 0.5, 0.3518], ["H", 0.0, 0.8333, 0.3518], ["H", 0.0, 0.3333, 0.3518], ["Si", 0.9988, 0.5034, 0.0002], ["Si", 0.1624, 0.8303, 0.0021], ["Si", 0.0045, 0.0011, 0.9996], ["Si", 0.1657, 0.338, 0.0009], ["Si", 0.3322, 0.6732, 0.9989], ["Si", 0.3339, 0.1739, 0.0004], ["Si", 0.5002, 0.5046, 0.9996], ["Si", 0.6685, 0.8412, 0.998], ["Si", 0.4977, 0.0078, 0.9989], ["Si", 0.6667, 0.3364, 0.9988], ["Si", 0.8321, 0.6709, 0.9992], ["Si", 0.8376, 0.1709, 0.9982], ["C", 0.1659, 0.6666, 0.0149], ["C", 0.33, 0.0041, 0.0137], ["C", 0.167, 0.1714, 0.014], ["C", 0.3335, 0.5052, 0.0133], ["C", 0.5004, 0.839, 0.0128], ["C", 0.5004, 0.3376, 0.0138], ["C", 0.6651, 0.6719, 0.0129], ["C", 0.837, 0.0039, 0.0127], ["C", 0.6692, 0.1698, 0.0128], ["C", 0.833, 0.5034, 0.0138], ["C", 0.9988, 0.8349, 0.0148], ["C", 0.9997, 0.337, 0.0138], ["Si", 0.1664, 0.6661, 0.057], ["Si", 0.3328, 0.001, 0.0565], ["Si", 0.1666, 0.1672, 0.0567], ["Si", 0.3335, 0.5013, 0.0563], ["Si", 0.5003, 0.8342, 0.0558], ["Si", 0.5001, 0.334, 0.0564], ["Si", 0.6661, 0.6676, 0.056], ["Si", 0.8337, 0.0004, 0.0559], ["Si", 0.6676, 0.167, 0.0558], ["Si", 0.8334, 0.5006, 0.0562], ["Si", 0.9992, 0.8333, 0.0568], ["Si", 0.9995, 0.3337, 0.0566], ["C", 0.1667, 0.5, 0.0707], ["C", 0.3333, 0.8333, 0.0707], ["C", 0.1667, 1.0, 0.0707], ["C", 0.3333, 0.3333, 0.0707], ["C", 0.5, 0.6667, 0.0707], ["C", 0.5, 0.1667, 0.0707], ["C", 0.6667, 0.5, 0.0707], ["C", 0.8333, 0.8333, 0.0707], ["C", 0.6667, 1.0, 0.0707], ["C", 0.8333, 0.3333, 0.0707], ["C", 0.0, 0.6667, 0.0707], ["C", 0.0, 0.1667, 0.0707], ["Si", 0.1667, 0.5, 0.1133], ["Si", 0.3333, 0.8333, 0.1133], ["Si", 0.1667, 1.0, 0.1133], ["Si", 0.3333, 0.3333, 0.1133], ["Si", 0.5, 0.6667, 0.1133], ["Si", 0.5, 0.1667, 0.1133], ["Si", 0.6667, 0.5, 0.1133], ["Si", 0.8333, 0.8333, 0.1133], ["Si", 0.6667, 1.0, 0.1133], ["Si", 0.8333, 0.3333, 0.1133], ["Si", 0.0, 0.6667, 0.1133], ["Si", 0.0, 0.1667, 0.1133], ["C", 0.1667, 0.6667, 0.1275], ["C", 0.3333, 0.0, 0.1275], ["C", 0.1667, 0.1667, 0.1275], ["C", 0.3333, 0.5, 0.1275], ["C", 0.5, 0.8333, 0.1275], ["C", 0.5, 0.3333, 0.1275], ["C", 0.6667, 0.6667, 0.1275], ["C", 0.8333, 0.0, 0.1275], ["C", 0.6667, 0.1667, 0.1275], ["C", 0.8333, 0.5, 0.1275], ["C", 0.0, 0.8333, 0.1275], ["C", 0.0, 0.3333, 0.1275], ["Si", 0.1667, 0.6667, 0.17], ["Si", 0.3333, 0.0, 0.17], ["Si", 0.1667, 0.1667, 0.17], ["Si", 0.3333, 0.5, 0.17], ["Si", 0.5, 0.8333, 0.17], ["Si", 0.5, 0.3333, 0.17], ["Si", 0.6667, 0.6667, 0.17], ["Si", 0.8333, 0.0, 0.17], ["Si", 0.6667, 0.1667, 0.17], ["Si", 0.8333, 0.5, 0.17], ["Si", 0.0, 0.8333, 0.17], ["Si", 0.0, 0.3333, 0.17], ["C", 1.0, 0.5, 0.184], ["C", 0.1667, 0.8333, 0.184], ["C", 0.0, 0.0, 0.184], ["C", 0.1667, 0.3333, 0.184], ["C", 0.3333, 0.6667, 0.184], ["C", 0.3333, 0.1667, 0.184], ["C", 0.5, 0.5, 0.184], ["C", 0.6667, 0.8333, 0.184], ["C", 0.5, 1.0, 0.184], ["C", 0.6667, 0.3333, 0.184], ["C", 0.8333, 0.6667, 0.184], ["C", 0.8333, 0.1667, 0.184], ["Si", 1.0, 0.5, 0.2267], ["Si", 0.1667, 0.8333, 0.2267], ["Si", 0.0, 0.0, 0.2267], ["Si", 0.1667, 0.3333, 0.2267], ["Si", 0.3333, 0.6667, 0.2267], ["Si", 0.3333, 0.1667, 0.2267], ["Si", 0.5, 0.5, 0.2267], ["Si", 0.6667, 0.8333, 0.2267], ["Si", 0.5, 1.0, 0.2267], ["Si", 0.6667, 0.3333, 0.2267], ["Si", 0.8333, 0.6667, 0.2267], ["Si", 0.8333, 0.1667, 0.2267], ["C", 0.1667, 0.6667, 0.2408], ["C", 0.3333, 0.0, 0.2408], ["C", 0.1667, 0.1667, 0.2408], ["C", 0.3333, 0.5, 0.2408], ["C", 0.5, 0.8333, 0.2408], ["C", 0.5, 0.3333, 0.2408], ["C", 0.6667, 0.6667, 0.2408], ["C", 0.8333, 0.0, 0.2408], ["C", 0.6667, 0.1667, 0.2408], ["C", 0.8333, 0.5, 0.2408], ["C", 0.0, 0.8333, 0.2408], ["C", 0.0, 0.3333, 0.2408], ["H", 0.1667, 0.6667, 0.2649], ["H", 0.3333, 0.0, 0.2649], ["H", 0.1667, 0.1667, 0.2649], ["H", 0.3333, 0.5, 0.2649], ["H", 0.5, 0.8333, 0.2649], ["H", 0.5, 0.3333, 0.2649], ["H", 0.6667, 0.6667, 0.2649], ["H", 0.8333, 0.0, 0.2649], ["H", 0.6667, 0.1667, 0.2649], ["H", 0.8333, 0.5, 0.2649], ["H", 0.0, 0.8333, 0.2649], ["H", 0.0, 0.3333, 0.2649], ["O", 0.0718, 0.7321, 0.8469], ["Ti", 0.1918, 0.699, 0.7453], ["O", 0.3818, 0.413, 0.7638], ["O", 0.1198, 0.3737, 0.7331], ["Ti", 0.7349, 0.775, 0.803], ["O", 0.2991, 0.3405, 0.9032], ["O", 0.3254, 0.1887, 0.9616], ["O", 0.8592, 0.7611, 0.7082], ["O", 0.17, 0.9805, 0.6985], ["O", 0.3698, 0.776, 0.8536], ["O", 0.7932, 0.6789, 0.8329], ["Ti", 0.8291, 0.0922, 0.8092], ["O", 0.706, 0.1341, 0.8299], ["O", 0.9249, 0.0973, 0.8433], ["Ti", 0.638, 0.4955, 0.8527], ["Ti", 0.3263, 0.3504, 0.9429], ["O", 0.8342, 0.6628, 0.6537], ["O", 0.78, 0.4511, 0.7688], ["O", 0.5183, 0.4863, 0.6546], ["Ho", 0.4883, 0.7975, 0.6862], ["O", 0.1531, 0.3017, 0.6548], ["O", 0.8282, 0.6745, 0.9632], ["O", 0.1011, 0.5704, 0.7781], ["Ho", 0.1382, 0.1745, 0.8667], ["O", 0.0058, 0.6838, 0.9147], ["O", 0.3327, 0.1601, 0.6534], ["Ho", 0.0432, 0.3852, 0.6854], ["Ho", 0.5052, 0.037, 0.7453], ["O", 0.649, 0.8589, 0.8297], ["O", 0.5579, 0.6641, 0.7875], ["Ti", 0.6855, 0.1694, 0.6825], ["O", 0.8265, 0.9549, 0.7823], ["Ho", 0.985, 0.9273, 0.7484], ["Ti", 0.0747, 0.4328, 0.8161], ["O", 0.0817, 0.5811, 0.7134], ["Ho", 0.7861, 0.5077, 0.9323], ["O", 0.8574, 0.3605, 0.9114], ["O", 0.2559, 0.0443, 0.8469], ["O", 0.8267, 0.3025, 0.7063], ["Ho", 0.8386, 0.2431, 0.8698], ["O", 0.3246, 0.6852, 0.9619], ["Ti", 0.3934, 0.4301, 0.8082], ["O", 0.6624, 0.3407, 0.9629], ["Ti", 0.2477, 0.0658, 0.8016], ["O", 0.8191, 0.7182, 0.7722], ["O", 0.5028, 0.7219, 0.8973], ["Ti", 0.501, 0.3366, 0.6817], ["O", 0.4966, 0.9948, 0.6542], ["O", 0.6365, 0.4737, 0.7052], ["O", 0.6754, 0.8636, 0.9609], ["Ho", 0.3091, 0.5533, 0.8746], ["O", 0.9853, 0.2693, 0.793], ["O", 0.8275, 0.18, 0.6546], ["O", 0.9857, 0.2074, 0.9055], ["Ti", 0.6383, 0.8637, 0.8736], ["Ho", 0.872, 0.9972, 0.9297], ["Ho", 0.204, 0.9822, 0.9351], ["O", 0.6498, 0.3361, 0.8532], ["O", 0.3245, 0.856, 0.7057], ["Ho", 0.0193, 0.7136, 0.6855], ["O", 0.4815, 0.015, 0.9629], ["O", 0.8673, 0.1821, 0.9609], ["O", 0.3252, 0.2916, 0.7026], ["Ti", 0.6974, 0.6713, 0.6852], ["O", 0.0923, 0.375, 0.8549], ["O", 0.5713, 0.4379, 0.8057], ["Ho", 0.4976, 0.8666, 0.9342], ["O", 0.919, 0.4495, 0.8237], ["Ti", 0.3298, 0.9909, 0.6806], ["O", 0.6701, 0.0188, 0.8964], ["Ho", 0.906, 0.3537, 0.7531], ["O", 0.6338, 0.0153, 0.7064], ["O", 0.0963, 0.7925, 0.749], ["O", 0.0025, 0.5022, 0.9624], ["Ti", 0.139, 0.1287, 0.6799], ["Ho", 0.6488, 0.2776, 0.804], ["O", 0.0026, 0.5187, 0.6542], ["O", 0.5725, 0.68, 0.7107], ["O", 0.3269, 0.6534, 0.6549], ["Ho", 0.4289, 0.7665, 0.8053], ["O", 0.186, 0.8448, 0.652], ["Ho", 0.9696, 0.6676, 0.7984], ["O", 0.3902, 0.8053, 0.7579], ["O", 0.2899, 0.842, 0.9142], ["O", 0.6422, 0.3072, 0.6546], ["O", 0.157, 0.5183, 0.9143], ["O", 0.2917, 0.8796, 0.8078], ["Ti", 0.1535, 0.6744, 0.9337], ["O", 0.1795, 0.1289, 0.762], ["O", 0.0657, 0.9163, 0.7977], ["O", 0.7087, 0.1539, 0.7698], ["Ti", 0.2292, 0.2894, 0.7393], ["O", 0.7918, 0.8601, 0.8884], ["O", 0.6605, 0.8032, 0.6557], ["Ti", 0.2586, 0.8665, 0.847], ["O", 0.151, 0.8102, 0.9655], ["O", 0.4579, 0.4898, 0.8511], ["Ho", 0.6275, 0.5309, 0.7547], ["O", 0.2561, 0.2472, 0.8179], ["O", 0.0085, 0.9989, 0.6528], ["Ho", 0.93, 0.7673, 0.8776], ["O", 0.4831, 0.4943, 0.9618], ["O", 0.4311, 0.1328, 0.7818], ["O", 0.0729, 0.9919, 0.8994], ["O", 0.4951, 0.1599, 0.7009], ["O", 0.1687, 0.341, 0.9626], ["O", 0.2899, 0.5386, 0.8157], ["Ti", 0.9906, 0.3436, 0.9324], ["O", 0.0244, 0.9999, 0.9626], ["O", 0.7241, 0.568, 0.8891], ["O", 0.0364, 0.1244, 0.711]]}, "definitions": "The barrier for holes is the channel's valence edge less the insulator's, and that for electrons is the insulator's conduction edge less the channel's. By our own rule, the glass's valence edge passes over one filled level for every 20 anions, which in oxides usually puts it 0.2 to 0.7 eV under the highest, and with nitrogen can put it further. Its conduction edge passes over up to as many empty levels that are spread over fewer than ten atoms.", "run_times": ["r²SCAN and HSE06 on the channel's crystal in our DFT code (8 atoms): 8 s on 16 vCPUs (Intel Xeon).", "melt, quench and vibrations of the glass with PET-MAD, 6 runs (99 atoms): 982 to 1,122 s each on 4 vCPUs (Intel Xeon).", "r²SCAN relaxation of the glass in our DFT code, 6 runs (99 atoms): 205 to 442 s each on 16 vCPUs (AMD EPYC, Intel Xeon).", "levels of the glass in our DFT code, once with HSE06 and twice with dielectric-dependent PBE0, 6 runs (99 atoms): 241 to 452 s each on 16 vCPUs (AMD EPYC).", "melt and quench of the insulator on the channel with PET-MAD, 10 runs (279 atoms): 628 to 1,791 s each on 16 vCPUs (AMD EPYC, Intel Xeon).", "r²SCAN relaxation of the stack in our DFT code, 10 runs (375 atoms): 253 to 463 s each on 16 vCPUs (AMD EPYC, Intel Xeon)."]}